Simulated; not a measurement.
{"formula": "Y2Cu4Ge3Si", "space_group": "P-4m2", "property": "electric field gradients and quadrupole couplings", "method": {"name": "r²SCAN", "program": "dft", "known_error": "In our tests on 74 crystals, 83 quadrupole couplings of various elements lay typically 10% from the measured ones, and within 25% four times in five, though small ones can be far off."}, "notes": ["The gradients are for atoms at rest. Vzz is the tensor's principal value of largest size. A coupling is the size of eQVzz/h, for the isotope's tabulated quadrupole moment Q (Stone, IAEA, INDC(NDS)-0833, 2021). A site's number counts its element's sites in the structure's order."], "caution": "Some of these results are doubtful; see the notes after them.", "values": {"sites": {"Y": {"Vzz_1e21_V_per_m2": 2.94, "asymmetry": 0.15}, "Cu1": {"Vzz_1e21_V_per_m2": -0.41, "asymmetry": 0.0, "Vzz_axis": "along c", "isotope": "63Cu", "quadrupole_coupling_size_MHz": 2.18, "highest_NQR_line_MHz": 1.09}, "Cu2": {"Vzz_1e21_V_per_m2": -0.39, "asymmetry": 0.0, "Vzz_axis": "along c", "isotope": "63Cu", "quadrupole_coupling_size_MHz": 2.1, "highest_NQR_line_MHz": 1.05}, "Cu3": {"Vzz_1e21_V_per_m2": -0.48, "asymmetry": 0.77, "Vzz_axis": "along c (towards a neighbouring Ge)", "isotope": "63Cu", "quadrupole_coupling_size_MHz": 2.54, "highest_NQR_line_MHz": 1.39}, "Ge1": {"Vzz_1e21_V_per_m2": -11.3, "asymmetry": 0.0, "isotope": "73Ge", "quadrupole_coupling_size_MHz": 53.5, "highest_NQR_line_MHz": 8.92}, "Ge2": {"Vzz_1e21_V_per_m2": 0.65, "asymmetry": 0.16, "isotope": "73Ge", "quadrupole_coupling_size_MHz": 3.06, "highest_NQR_line_MHz": 0.509}, "Si": {"Vzz_1e21_V_per_m2": -4.21, "asymmetry": 0.0}}}, "structure": {"cell": {"a": 4.057, "c": 10.003}, "sites": [["Y", "2g", 0, 0.5, 0.2488], ["Cu", "1a", 0, 0, 0], ["Cu", "1b", 0.5, 0.5, 0], ["Cu", "2g", 0, 0.5, 0.6297], ["Ge", "1c", 0.5, 0.5, 0.5], ["Ge", "2g", 0, 0.5, 0.8658], ["Si", "1d", 0, 0, 0.5]], "relaxed_in": "r²SCAN", "starting_structure": "a calculated one from the Alexandria database"}, "ground_state": {"method": "r²SCAN", "program": "dft", "energy_above_hull_meV_per_atom": 61, "magnetic_order": "none"}, "notes_on_the_results": {"notes": ["At Cu1, a coarser mesh of k-points changes the gradient by 9%.", "At Cu2, a coarser mesh of k-points changes the gradient by 10%.", "At Cu3, a coarser mesh of k-points changes the gradient by 10%.", "By Löwdin's projections, Cu1's d orbitals hold 9.70 electrons, and dxy + dx²−y² − (dxz + dyz)/2 − dz² is +0.02, with z along the axis of Vzz; Cu2's d orbitals hold 9.70 electrons, and dxy + dx²−y² − (dxz + dyz)/2 − dz² is +0.02, with z along the axis of Vzz; Cu3's d orbitals hold 9.67 electrons, and dxy + dx²−y² − (dxz + dyz)/2 − dz² is +0.01, with z along the axis of Vzz. These counts move charge from anions to cations, so they compare only between sites with like neighbours, and to about 0.03 electron. A positive imbalance makes Vzz more positive, but uneven p orbitals, which aren't counted, often outweigh it.", "At Y, Ge1, Ge2 and Si, a coarser mesh of k-points may change the gradient by up to a quarter, or by 0.04 × 10²¹ V/m² where it is small."]}, "run_times": {"this_property": ["r²SCAN single point with electric field gradients (10 atoms, 2,352 k-points): 37 s on 16 vCPUs (Intel Xeon).", "r²SCAN single point with electric field gradients (10 atoms, 1,152 k-points): 2.3 min on 4 vCPUs (Intel Xeon).", "r²SCAN single point (10 atoms, 576 k-points): 1.8 min on 4 vCPUs (Intel Xeon).", "Together these used 26 vCPU-minutes."]}}